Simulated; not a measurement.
{"material": "amorphous SiO₂/largely crystalline HfO₂ with an oxide layer of 75% Ho and 25% Ba", "family": "dipole layers between amorphous silica and largely crystalline hafnia", "design": {"dopant": "Ba", "codopant": "Ho", "share": 75}, "added_cations_1e14_per_cm2": {"Ba": 1.81, "Ho": 5.44}, "method": "Learned potentials made this structure. NEP89 quenched the two films, and PET-MAD relaxed them, and then, with every mass set to 25 u, melted the middle of the stack at 5000 K, held it at 3200 K for 4.5 ps, cooled it to 1400 K in 9 ps and then to 100 K, and relaxed it. r²SCAN in our DFT code at 500 eV (PAW, Γ point, dipole correction) then relaxed it for up to 12 steps, towards 0.12 eV/Å. Atoms tagged 0 stayed where the potentials put them, and those tagged 2 moved as one body. The undoped stacks' and crystalline oxides' values were calculated beforehand in our DFT code, with the same PAW files. A threshold shift is the vacuum step of a blank, which is the same stack with a layer of HfO₂, less this stack's. The learned potential is poor for open 4f shells, so it melted Y in place of Ho, and only the DFT relaxation tells the two apart. There Ho is trivalent, with its 4f electrons held in the core, so their levels are left out of the gap.", "check_against_measurements": "This method missed its check: for six elements, differences between mean shifts were 0.32 V off, where 0.25 was allowed and predicting no change gives 0.44. That supports a large change's direction, and not its size. The other quantities are unchecked. No measured shift was compared for Ba. No measured shift was compared for Ho.", "limits": "There is no silicon channel, gate metal or fixed charge, and the layer was put at the interface by hand. The potentials have no explicit long-range electrostatics. PET-MAD's energies favour large dipoles more than r²SCAN's do, so it probably exaggerates differences between layers. The slab's free faces can set its gap. The melt's height is fixed by an assumed volume for each oxide, which the added thickness mostly repeats.", "note": "This is one small glass. Its step scatters from glass to glass by 0.6 to 1.2 V, depending on the layer, so only the mean of many is a prediction. A state's shares are as our DFT code divides it among the atoms, and another division would give other shares.", "caution": "Some of these results are doubtful; see the notes after them.", "zero_of_the_shifts": "The blank only adds HfO₂ to HfO₂, which should shift nothing, yet its vacuum step lies 0.26 ± 0.05 V from that of the stack with no layer, for an unknown cause. So the zero of these shifts is unsure by about that much, and those from the blank were mostly more negative than the measured ones.", "threshold_shift_of_all_cells_V": {"mean": -0.553, "standard_error": 0.078, "cells": 128, "mean_from_the_stack_with_no_layer": -0.289}, "r2SCAN": {"vacuum_step_hafnia_less_silica_eV": -2.423, "slab_gap_eV": 3.703, "highest_filled_state_shares": {"O": 0.95, "Si": 0.03, "Hf": 0.0, "Ho": 0.02, "Ba": 0.01}, "lowest_empty_state_shares": {"O": 0.4, "Si": 0.0, "Hf": 0.6, "Ho": 0.0, "Ba": 0.0}, "threshold_shift_V": 0.499, "largest_force_left_eV_per_angstrom": 0.36, "dopants": {"Ba": {"effective_coordination_number": 4.86, "oxygen_bond_angstrom": 2.72, "share_of_its_oxygens_on_Si": 0.83, "share_of_its_oxygens_on_Hf": 0.17}, "Ho": {"effective_coordination_number": 5.41, "oxygen_bond_angstrom": 2.255, "share_of_its_oxygens_on_Si": 0.46, "share_of_its_oxygens_on_Hf": 0.46}}, "Si_O_Si_bridges": 43, "oxygens_on_one_Si": 10, "O_O_bonds": 0}, "structure_from_the_learned_potentials": {"cell_angstrom": [10.5, 10.5, 29.0], "elements": "O O O O O Si O Si O O O O Si O Si O Si O Si O O O O Si O Si Si Si O Si O O O Si O Si Si O Si Si O O Si O O Si O Si O O O O O O O Si Si O O O O Si O O O O O O Si O O Si O O O O Hf O Hf Hf Hf Hf O O O O O O O Hf O O O O O O Hf O Hf Hf O O O O O O Hf O O O O Hf O Hf O O O Hf O Hf O O O O Hf O O O O O Hf Hf Hf O O Hf Hf O O Hf O Hf Hf Hf O Ho Ba O O Ho O Ho Ho Ho O Ho O O Ba O O O O", "tags": "1110100010101001100111111110100100011111110100100011001110100000010000101121112222212122212111212212111121221121212122222211221222121111121121121111111111111111111", "positions_angstrom": [[4.463, 1.409, 10.476], [2.222, 7.845, 9.737], [5.309, 6.628, 10.672], [7.817, 4.798, 7.814], [0.536, 3.061, 14.328], [1.522, 1.25, 6.063], [5.402, 3.393, 7.557], [4.64, 0.647, 6.194], [2.797, 9.796, 14.508], [2.52, 8.545, 5.243], [4.07, 4.565, 9.612], [1.077, 5.396, 6.544], [4.501, 0.297, 9.274], [9.558, 6.74, 7.775], [8.636, 4.002, 6.657], [9.421, 1.007, 9.031], [2.226, 7.549, 11.312], [3.071, 0.876, 5.949], [10.462, 2.067, 8.416], [2.834, 6.071, 11.429], [2.44, 7.253, 14.118], [7.619, 6.785, 9.542], [6.387, 2.18, 12.265], [10.208, 4.237, 13.616], [10.5, 4.08, 12.028], [0.822, 7.206, 13.74], [3.466, 8.574, 13.687], [1.106, 8.886, 5.96], [7.494, 6.043, 12.164], [4.436, 5.568, 5.562], [0.708, 10.421, 5.5], [0.535, 2.926, 9.698], [4.964, 9.688, 5.56], [10.241, 6.297, 6.355], [1.336, 2.779, 5.457], [6.381, 9.782, 11.045], [4.261, 5.417, 10.999], [7.42, 0.369, 10.505], [5.032, 1.402, 12.073], [8.824, 1.138, 10.572], [0.798, 7.55, 12.125], [9.582, 5.113, 9.816], [2.011, 4.146, 6.09], [9.809, 0.613, 11.676], [1.316, 8.785, 7.587], [4.153, 4.334, 8.041], [3.902, 1.819, 13.143], [5.995, 3.208, 6.032], [0.04, 7.7, 5.577], [4.352, 5.691, 7.182], [0.288, 5.715, 14.04], [0.104, 8.316, 14.667], [7.597, 3.036, 5.927], [9.241, 5.176, 5.688], [2.981, 10.235, 9.12], [9.924, 3.751, 10.576], [6.878, 6.911, 10.974], [9.753, 3.099, 7.398], [7.093, 8.431, 11.537], [5.626, 4.54, 5.168], [3.855, 8.33, 7.482], [4.02, 8.399, 5.852], [4.667, 7.1, 5.116], [5.421, 1.825, 5.428], [1.115, 1.322, 7.608], [5.4, 9.538, 9.776], [2.792, 3.655, 7.443], [5.012, 0.698, 7.778], [2.661, 8.774, 8.504], [3.067, 4.83, 5.048], [4.75, 4.568, 12.226], [8.626, 5.834, 8.743], [4.03, 5.658, 18.366], [9.091, 2.859, 16.881], [2.3, 1.982, 23.951], [8.654, 4.231, 14.101], [4.071, 9.477, 19.889], [5.822, 0.204, 20.259], [7.549, 8.38, 23.524], [2.298, 5.793, 22.429], [0.549, 8.381, 23.527], [0.549, 3.129, 23.526], [7.549, 6.907, 22.136], [9.367, 0.259, 20.164], [0.548, 9.631, 21.942], [4.878, 7.945, 14.088], [0.55, 1.658, 22.136], [5.8, 7.235, 23.95], [0.55, 4.381, 21.944], [5.956, 6.605, 18.376], [9.297, 9.674, 23.897], [5.543, 8.158, 19.639], [2.247, 5.531, 20.282], [7.615, 7.876, 18.286], [9.298, 1.982, 23.95], [2.312, 3.015, 20.066], [4.05, 8.38, 23.527], [7.548, 1.657, 22.136], [5.783, 1.269, 18.157], [5.798, 5.793, 22.428], [5.954, 6.639, 16.454], [2.501, 1.925, 16.603], [5.819, 5.22, 20.258], [7.64, 0.17, 18.179], [2.298, 7.233, 23.952], [9.336, 5.53, 20.158], [5.798, 0.544, 22.426], [9.299, 7.233, 23.952], [5.795, 1.9, 16.366], [2.402, 8.236, 19.713], [4.047, 4.379, 21.945], [0.557, 9.364, 19.714], [7.548, 9.63, 21.94], [2.182, 6.682, 18.422], [4.047, 9.63, 21.943], [0.929, 10.45, 18.036], [2.296, 9.675, 23.9], [2.298, 0.544, 22.427], [0.549, 6.908, 22.137], [9.299, 0.545, 22.425], [5.799, 1.984, 23.951], [5.798, 4.425, 23.902], [2.911, 7.55, 16.808], [8.947, 6.186, 16.393], [7.549, 3.129, 23.527], [4.049, 1.657, 22.137], [9.336, 2.988, 20.105], [4.048, 6.906, 22.14], [7.546, 4.38, 21.943], [2.296, 4.424, 23.903], [7.696, 4.197, 19.939], [9.299, 5.794, 22.427], [7.643, 9.362, 19.735], [5.78, 4.37, 14.876], [2.893, 4.443, 15.715], [2.422, 1.498, 18.561], [3.932, 4.27, 19.86], [9.298, 4.423, 23.9], [2.297, 0.248, 20.302], [9.09, 1.71, 18.509], [5.799, 9.675, 23.899], [0.58, 4.049, 19.847], [9.285, 6.705, 18.256], [4.049, 3.129, 23.528], [3.098, 8.722, 12.077], [6.75, 4.107, 12.853], [7.63, 7.65, 14.433], [4.028, 0.055, 18.203], [0.697, 5.223, 18.14], [4.168, 2.705, 15.175], [0.475, 7.874, 18.002], [1.536, 9.119, 16.214], [4.163, 6.129, 15.323], [0.992, 3.546, 16.372], [7.181, 2.582, 18.914], [7.675, 4.348, 16.144], [8.605, 2.807, 10.722], [9.378, 8.256, 19.942], [1.498, 0.926, 12.554], [4.387, 2.632, 18.809], [0.592, 2.5, 18.421], [5.48, 10.319, 12.288], [7.502, 5.255, 18.275]]}, "structure_after_r2SCAN": {"cell_angstrom": [10.5, 10.5, 29.0], "elements": "O O O O O Si O Si O O O O Si O Si O Si O Si O O O O Si O Si Si Si O Si O O O Si O Si Si O Si Si O O Si O O Si O Si O O O O O O O Si Si O O O O Si O O O O O O Si O O Si O O O O Hf O Hf Hf Hf Hf O O O O O O O Hf O O O O O O Hf O Hf Hf O O O O O O Hf O O O O Hf O Hf O O O Hf O Hf O O O O Hf O O O O O Hf Hf Hf O O Hf Hf O O Hf O Hf Hf Hf O Ho Ba O O Ho O Ho Ho Ho O Ho O O Ba O O O O", "tags": "1110100010101001100111111110100100011111110100100011001110100000010000101121112222212122212111212212111121221121212122222211221222121111121121121111111111111111111", "positions_angstrom": [[4.656, 1.371, 10.476], [2.286, 7.744, 9.69], [5.398, 6.569, 10.689], [7.817, 4.798, 7.814], [0.891, 2.884, 14.201], [1.522, 1.25, 6.063], [5.402, 3.393, 7.557], [4.64, 0.647, 6.194], [3.404, 9.459, 14.499], [2.52, 8.545, 5.243], [4.172, 4.491, 9.622], [1.077, 5.396, 6.544], [4.599, 0.249, 9.274], [9.558, 6.74, 7.775], [8.636, 4.002, 6.657], [9.394, 1.055, 9.089], [2.404, 7.408, 11.245], [3.071, 0.876, 5.949], [10.462, 2.067, 8.416], [2.967, 5.917, 11.413], [2.826, 7.0, 14.031], [7.653, 6.814, 9.534], [6.165, 1.98, 12.816], [10.563, 4.073, 13.523], [10.791, 4.092, 11.931], [1.205, 7.007, 13.701], [3.921, 8.285, 13.525], [1.106, 8.886, 5.96], [7.64, 5.904, 12.085], [4.436, 5.568, 5.562], [0.708, 10.421, 5.5], [0.559, 2.935, 9.652], [4.964, 9.688, 5.56], [10.241, 6.297, 6.355], [1.336, 2.779, 5.457], [6.47, 9.722, 11.076], [4.415, 5.309, 11.015], [7.491, 0.418, 10.778], [4.942, 1.216, 12.114], [8.932, 1.117, 10.666], [1.019, 7.456, 12.13], [9.546, 5.079, 9.834], [2.011, 4.146, 6.09], [9.97, 0.57, 11.698], [1.316, 8.785, 7.587], [4.153, 4.334, 8.041], [3.71, 1.566, 13.067], [5.995, 3.208, 6.032], [0.04, 7.7, 5.577], [4.352, 5.691, 7.182], [0.59, 5.555, 13.978], [0.577, 8.116, 14.705], [7.597, 3.036, 5.927], [9.241, 5.176, 5.688], [3.072, 10.174, 9.204], [10.022, 3.756, 10.584], [6.962, 6.865, 10.993], [9.753, 3.099, 7.398], [7.2, 8.377, 11.547], [5.626, 4.54, 5.168], [3.855, 8.33, 7.482], [4.02, 8.399, 5.852], [4.667, 7.1, 5.116], [5.421, 1.825, 5.428], [1.115, 1.322, 7.608], [5.599, 9.54, 9.716], [2.792, 3.655, 7.443], [5.012, 0.698, 7.778], [2.661, 8.774, 8.504], [3.067, 4.83, 5.048], [5.044, 4.49, 12.223], [8.626, 5.834, 8.743], [4.757, 5.096, 18.161], [9.74, 2.171, 16.637], [3.036, 1.364, 23.719], [8.986, 3.945, 13.902], [4.806, 8.952, 19.64], [6.541, -0.356, 20.028], [8.285, 7.762, 23.292], [3.034, 5.176, 22.197], [1.285, 7.763, 23.295], [1.286, 2.512, 23.294], [8.286, 6.289, 21.904], [10.098, -0.322, 19.936], [1.284, 9.014, 21.71], [5.307, 7.547, 13.77], [1.286, 1.04, 21.904], [6.536, 6.617, 23.718], [1.286, 3.763, 21.712], [6.632, 6.098, 18.063], [10.033, 9.056, 23.665], [6.303, 7.632, 19.381], [2.97, 4.949, 20.065], [8.371, 7.274, 18.016], [10.034, 1.364, 23.718], [3.036, 2.453, 19.81], [4.786, 7.762, 23.295], [8.284, 1.039, 21.904], [6.507, 0.75, 17.882], [6.534, 5.175, 22.196], [6.439, 6.399, 16.211], [3.209, 1.533, 16.4], [6.535, 4.653, 20.084], [8.33, -0.425, 17.92], [3.035, 6.615, 23.72], [10.016, 4.943, 19.88], [6.534, -0.074, 22.194], [10.035, 6.615, 23.72], [6.561, 1.646, 16.183], [3.155, 7.676, 19.474], [4.783, 3.762, 21.713], [1.267, 8.773, 19.509], [8.284, 9.013, 21.708], [2.919, 6.111, 18.209], [4.783, 9.012, 21.711], [1.649, 9.904, 17.847], [3.032, 9.057, 23.668], [3.034, -0.073, 22.195], [1.285, 6.29, 21.905], [10.035, -0.073, 22.193], [6.535, 1.366, 23.719], [6.534, 3.807, 23.67], [3.608, 6.995, 16.608], [9.639, 5.409, 16.264], [8.285, 2.511, 23.295], [4.785, 1.04, 21.905], [10.042, 2.433, 19.873], [4.785, 6.288, 21.908], [8.283, 3.762, 21.711], [3.032, 3.806, 23.671], [8.372, 3.632, 19.684], [10.035, 5.176, 22.195], [8.338, 8.757, 19.478], [6.336, 4.08, 14.71], [3.484, 4.033, 15.456], [3.141, 0.973, 18.312], [4.674, 3.707, 19.637], [10.034, 3.805, 23.668], [3.051, -0.314, 20.074], [9.809, 1.117, 18.308], [6.535, 9.057, 23.668], [1.295, 3.46, 19.614], [10.02, 6.081, 18.024], [4.785, 2.511, 23.296], [3.348, 8.52, 11.993], [7.112, 3.845, 12.639], [8.198, 7.137, 14.415], [4.758, -0.478, 17.934], [1.435, 4.653, 17.922], [4.81, 2.364, 14.89], [1.181, 7.294, 17.824], [2.246, 8.59, 16.119], [4.731, 5.73, 14.971], [1.661, 3.109, 16.18], [7.898, 1.956, 18.754], [8.214, 3.579, 15.945], [8.7, 2.801, 10.927], [10.079, 7.688, 19.748], [1.46, 0.433, 13.016], [5.135, 2.057, 18.628], [1.284, 1.947, 18.19], [5.443, 10.149, 12.26], [8.015, 4.608, 17.981]]}, "notes_on_the_results": {"known_limit": "Where our DFT code holds a lanthanide's 4f shell in the core, it uses pslibrary's PAW files with an added f projector. That projector was set by agreement with VASP, so a repeat in VASP isn't wholly independent. "}, "run_times": ["melt and quench of 2 cells with the learned potential PET-MAD, 64 runs (163 atoms): 2,783 to 5,676 s each on 4 vCPUs (AMD EPYC, Intel Xeon).", "r²SCAN relaxation in our DFT code, 128 runs (163 atoms): 131 to 1,271 s each on 16 vCPUs (AMD EPYC, Intel Xeon).", "HSE06 single point in our DFT code, 4 runs (163 atoms): 660 to 1,453 s each on 16 vCPUs (Intel Xeon)."]}